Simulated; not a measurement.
{"formula": "K2ThSeS2", "space_group": "C2/m", "property": "electric field gradients and quadrupole couplings", "method": {"name": "r²SCAN+rVV10", "program": "dft", "known_error": "In our tests on 74 crystals, 83 quadrupole couplings of various elements lay typically 10% from the measured ones, and within 25% four times in five, though small ones can be far off."}, "notes": ["The gradients are for atoms at rest. Vzz is the tensor's principal value of largest size. A coupling is the size of eQVzz/h, for the isotope's tabulated quadrupole moment Q (Stone, IAEA, INDC(NDS)-0833, 2021). A site's number counts its element's sites in the structure's order.", "Spin–orbit coupling is left out, which can move the gradients at and beside Th. In our tests it moved some heavy elements' by next to nothing, and Bi's in Bi₂Se₃ by over half.", "We haven't compared a gradient at Th with measurement, so the known error doesn't cover it.", "The remaining notes are on the crystal's structure and ground state.", "The gap in r²SCAN+rVV10 is typically 20 to 30% too narrow, by our tests."], "caution": "Some of these results are doubtful; see the notes after them.", "values": {"sites": {"K1": {"Vzz_1e21_V_per_m2": -2.99, "asymmetry": 0.13, "Vzz_axis": "towards a neighbouring Se", "isotope": "39K", "quadrupole_coupling_size_MHz": 4.36, "highest_NQR_line_MHz": 2.18}, "K2": {"Vzz_1e21_V_per_m2": 1.38, "asymmetry": 0.46, "Vzz_axis": "at 71° to its shortest bond (to Se)", "isotope": "39K", "quadrupole_coupling_size_MHz": 2.01, "highest_NQR_line_MHz": 1.04}, "K3": {"Vzz_1e21_V_per_m2": 1.79, "asymmetry": 1.0, "isotope": "39K", "quadrupole_coupling_size_MHz": 2.61, "highest_NQR_line_MHz": 1.51}, "Th": {"Vzz_1e21_V_per_m2": -7.3, "asymmetry": 0.56, "isotope": "229Th", "quadrupole_coupling_size_MHz": 549, "highest_NQR_line_MHz": 156}, "Se": {"Vzz_1e21_V_per_m2": -1.7, "asymmetry": 0.09}, "S": {"Vzz_1e21_V_per_m2": 0.37, "asymmetry": 0.76, "isotope": "33S", "quadrupole_coupling_size_MHz": 0.624, "highest_NQR_line_MHz": 0.34}}}, "structure": {"cell": {"a": 7.461, "b": 12.997, "c": 7.827, "beta": 109.2}, "sites": [["K", "2a", 0, 0, 0], ["K", "2d", 0, 0.5, 0.5], ["K", "4g", 0, 0.3378, 0], ["Th", "4h", 0, 0.1721, 0.5], ["Se", "4i", 0.2124, 0, 0.7196], ["S", "8j", 0.2424, 0.1845, 0.291]], "relaxed_in": "r²SCAN+rVV10", "starting_structure": "a calculated one, made by putting other elements into a structure from the Materials Project or the Crystallography Open Database and relaxing it with the learned potential PET-OMat"}, "ground_state": {"method": "r²SCAN+rVV10", "program": "dft", "energy_above_hull_meV_per_atom": 6, "magnetic_order": "none"}, "notes_on_the_results": {"notes": ["Where the asymmetry is near 1, Vzz's sign and axis say little."]}, "run_times": {"this_property": ["r²SCAN+rVV10 single point with electric field gradients (12 atoms, 108 k-points): 13 s on 16 vCPUs (Intel Xeon)."]}}